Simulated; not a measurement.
{"material": "amorphous SiO₂/largely crystalline HfO₂ with an oxide layer of 75% Sm and 25% Rb", "family": "dipole layers between amorphous silica and largely crystalline hafnia", "design": {"dopant": "Rb", "codopant": "Sm", "share": 75}, "added_cations_1e14_per_cm2": {"Rb": 1.81, "Sm": 5.44}, "method": "Learned potentials made this structure. NEP89 quenched the two films, and PET-MAD relaxed them, and then, with every mass set to 25 u, melted the middle of the stack at 5000 K, held it at 3200 K for 4.5 ps, cooled it to 1400 K in 9 ps and then to 100 K, and relaxed it. r²SCAN in our DFT code at 500 eV (PAW, Γ point, dipole correction) then relaxed it for up to 12 steps, towards 0.12 eV/Å. Atoms tagged 0 stayed where the potentials put them, and those tagged 2 moved as one body. The undoped stacks' and crystalline oxides' values were calculated beforehand in our DFT code, with the same PAW files. A threshold shift is the vacuum step of a blank, which is the same stack with a layer of HfO₂, less this stack's. The learned potential is poor for open 4f shells, so it melted Y in place of Sm, and only the DFT relaxation tells the two apart. There Sm is trivalent, with its 4f electrons held in the core, so their levels are left out of the gap.", "check_against_measurements": "This method missed its check: for six elements, differences between mean shifts were 0.32 V off, where 0.25 was allowed and predicting no change gives 0.44. That supports a large change's direction, and not its size. The other quantities are unchecked. No measured shift was compared for Rb. No measured shift was compared for Sm.", "limits": "There is no silicon channel, gate metal or fixed charge, and the layer was put at the interface by hand. The potentials have no explicit long-range electrostatics. PET-MAD's energies favour large dipoles more than r²SCAN's do, so it probably exaggerates differences between layers. The slab's free faces can set its gap. The melt's height is fixed by an assumed volume for each oxide, which the added thickness mostly repeats.", "note": "This is one small glass. Its step scatters from glass to glass by 0.6 to 1.2 V, depending on the layer, so only the mean of many is a prediction. A state's shares are as our DFT code divides it among the atoms, and another division would give other shares.", "caution": "Some of these results are doubtful; see the notes after them.", "zero_of_the_shifts": "The blank only adds HfO₂ to HfO₂, which should shift nothing, yet its vacuum step lies 0.26 ± 0.05 V from that of the stack with no layer, for an unknown cause. So the zero of these shifts is unsure by about that much, and those from the blank were mostly more negative than the measured ones.", "threshold_shift_of_all_cells_V": {"mean": -0.799, "standard_error": 0.088, "cells": 126, "mean_from_the_stack_with_no_layer": -0.53}, "r2SCAN": {"vacuum_step_hafnia_less_silica_eV": 0.065, "slab_gap_eV": 3.783, "highest_filled_state_shares": {"O": 0.96, "Si": 0.0, "Hf": 0.04, "Rb": 0.0, "Sm": 0.0}, "lowest_empty_state_shares": {"O": 0.38, "Si": 0.01, "Hf": 0.57, "Rb": 0.0, "Sm": 0.03}, "threshold_shift_V": -1.404, "largest_force_left_eV_per_angstrom": 0.1, "dopants": {"Rb": {"effective_coordination_number": 6.17, "oxygen_bond_angstrom": 2.979, "share_of_its_oxygens_on_Si": 0.86, "share_of_its_oxygens_on_Hf": 0.21}, "Sm": {"effective_coordination_number": 5.48, "oxygen_bond_angstrom": 2.315, "share_of_its_oxygens_on_Si": 0.38, "share_of_its_oxygens_on_Hf": 0.69}}, "Si_O_Si_bridges": 39, "oxygens_on_one_Si": 18, "O_O_bonds": 0}, "structure_from_the_learned_potentials": {"cell_angstrom": [10.5, 10.5, 30.0], "elements": "O Si O O O O Si O O O Si O O O Si O O Si O Si O Si O O O Si O Si Si O Si Si O O O O Si O O O O O Si O O O O O Si Si Si Si O O O O O O O O Si O O Si Si Si O O Si O Si O Hf O O O Hf Hf Hf O O O Hf Hf O O O Hf Hf O O Hf O O O O Hf O O Hf Hf Hf O O O O O O Hf O Hf O O O O O Hf O Hf Hf O Hf O Hf O O O O O O Hf O Hf O O O O O Hf Hf O O O O Rb Sm Sm O O Sm O O O O Rb O O Sm Sm O O Sm", "tags": "101011110110010110111010100010111101110000100001001010100100000101101100222222211122122112121111122112221122211121212121212121212211221212111211111111111111111111", "positions_angstrom": [[2.297, 9.416, 14.408], [9.276, 6.598, 9.103], [1.246, 10.081, 10.431], [2.996, 5.014, 5.386], [9.181, 0.083, 10.687], [7.968, 8.586, 12.628], [10.397, 4.609, 13.021], [0.422, 0.216, 12.887], [1.563, 6.036, 7.117], [8.623, 6.82, 10.613], [0.123, 0.431, 11.294], [9.256, 2.443, 7.671], [2.486, 1.594, 9.111], [10.471, 10.151, 15.319], [8.118, 1.306, 7.56], [7.005, 9.393, 10.395], [4.501, 5.494, 12.756], [5.619, 5.34, 8.657], [3.151, 0.887, 11.528], [2.674, 0.311, 10.088], [5.241, 5.744, 17.494], [3.418, 9.474, 7.64], [2.905, 2.735, 13.596], [8.483, 7.932, 8.585], [4.841, 2.734, 11.74], [4.455, 5.193, 6.089], [5.246, 6.572, 5.727], [1.819, 4.564, 6.454], [6.377, 2.8, 12.221], [4.248, 5.209, 7.747], [4.95, 10.347, 17.654], [0.875, 3.409, 10.56], [1.27, 5.296, 13.528], [0.036, 4.554, 11.359], [0.328, 7.123, 9.05], [6.236, 7.048, 11.529], [0.713, 9.489, 13.975], [2.415, 3.473, 11.081], [0.644, 3.569, 8.958], [4.739, 2.2, 7.803], [10.146, 8.079, 6.676], [4.772, 8.794, 7.064], [7.526, 7.999, 11.216], [6.522, 4.073, 8.138], [7.016, 1.912, 6.526], [3.622, 9.763, 9.243], [6.17, 6.789, 8.185], [7.099, 1.488, 11.52], [5.922, 2.996, 7.047], [5.887, 7.631, 6.812], [7.614, 0.43, 10.38], [8.675, 8.676, 7.159], [0.152, 8.125, 13.453], [8.685, 10.321, 7.208], [0.305, 1.986, 11.009], [0.257, 4.085, 6.35], [2.465, 3.141, 6.975], [10.108, 3.148, 13.656], [2.119, 8.528, 7.493], [7.323, 1.287, 8.974], [10.026, 3.853, 7.804], [3.101, 0.407, 6.907], [5.366, 3.873, 5.787], [5.666, 5.535, 11.649], [0.922, 7.451, 7.556], [5.812, 4.36, 18.115], [6.812, 4.351, 11.849], [9.201, 5.213, 8.204], [3.289, 2.46, 12.05], [5.096, 5.257, 10.15], [3.167, 1.871, 7.655], [7.318, 8.254, 6.322], [9.892, 2.206, 23.084], [8.537, 9.21, 24.545], [3.286, 5.705, 24.555], [8.536, 5.705, 24.546], [9.904, 5.704, 23.078], [7.235, 3.953, 24.184], [9.904, 9.207, 23.076], [2.825, 7.602, 19.605], [1.017, 5.671, 18.559], [2.739, 6.636, 15.71], [1.99, 7.455, 24.184], [7.241, 7.456, 24.176], [9.313, 5.578, 20.789], [8.478, 0.47, 22.594], [6.087, 2.208, 24.612], [7.801, 1.836, 17.605], [4.758, 7.533, 19.858], [3.228, 3.948, 22.603], [6.652, 3.493, 16.997], [1.982, 0.458, 24.192], [7.176, 6.083, 15.475], [5.007, 8.213, 15.447], [6.766, 4.496, 19.443], [10.174, 8.981, 20.924], [6.286, 7.35, 16.756], [0.834, 2.206, 24.614], [5.757, 3.953, 22.8], [3.806, 3.838, 20.446], [0.67, 3.735, 18.265], [4.652, 5.706, 23.082], [0.508, 3.953, 22.801], [6.096, 5.711, 24.604], [8.865, 2.304, 15.975], [1.338, 1.977, 17.298], [3.24, 7.458, 22.6], [5.756, 0.46, 22.8], [4.64, 2.207, 23.091], [1.474, 8.428, 17.325], [2.574, 1.199, 18.595], [9.975, 7.227, 15.99], [6.097, 9.204, 24.606], [1.379, 10.41, 19.381], [5.767, 7.457, 22.788], [9.738, 8.025, 18.61], [7.235, 0.458, 24.183], [4.805, 2.254, 21.028], [4.651, 9.207, 23.084], [3.162, 8.629, 16.002], [3.278, 2.209, 24.572], [1.09, 8.422, 19.44], [8.479, 3.947, 22.596], [8.423, 3.853, 20.424], [0.845, 5.709, 24.608], [7.495, 9.716, 20.368], [3.286, 9.209, 24.556], [9.758, 2.385, 20.988], [0.508, 0.46, 22.801], [3.227, 0.469, 22.605], [1.023, 6.324, 16.677], [4.776, 8.731, 17.895], [1.983, 3.953, 24.191], [8.528, 2.208, 24.563], [6.299, 0.497, 17.099], [0.519, 7.456, 22.791], [4.45, 3.563, 18.581], [8.492, 7.458, 22.59], [6.002, 0.467, 20.605], [9.581, 9.092, 16.909], [9.153, 0.314, 17.954], [0.844, 9.203, 24.607], [4.535, 5.69, 20.828], [6.621, 7.382, 18.96], [6.039, 10.335, 13.92], [7.842, 4.002, 14.917], [8.35, 7.594, 20.295], [9.259, 3.371, 18.552], [4.927, 9.197, 20.936], [0.352, 1.966, 15.22], [4.588, 0.596, 19.07], [3.526, 0.172, 16.875], [6.577, 2.677, 13.804], [0.825, 4.314, 16.312], [1.939, 7.15, 11.414], [9.063, 5.384, 13.516], [7.372, 1.764, 19.692], [8.663, 7.362, 14.23], [9.347, 0.428, 20.209], [2.11, 2.947, 19.636], [7.81, 8.674, 16.189], [3.164, 4.866, 14.259]]}, "structure_after_r2SCAN": {"cell_angstrom": [10.5, 10.5, 30.0], "elements": "O Si O O O O Si O O O Si O O O Si O O Si O Si O Si O O O Si O Si Si O Si Si O O O O Si O O O O O Si O O O O O Si Si Si Si O O O O O O O O Si O O Si Si Si O O Si O Si O Hf O O O Hf Hf Hf O O O Hf Hf O O O Hf Hf O O Hf O O O O Hf O O Hf Hf Hf O O O O O O Hf O Hf O O O O O Hf O Hf Hf O Hf O Hf O O O O O O Hf O Hf O O O O O Hf Hf O O O O Rb Sm Sm O O Sm O O O O Rb O O Sm Sm O O Sm", "tags": "101011110110010110111010100010111101110000100001001010100100000101101100222222211122122112121111122112221122211121212121212121212211221212111211111111111111111111", "positions_angstrom": [[2.616, 9.337, 14.253], [9.276, 6.598, 9.103], [1.218, 10.072, 10.338], [2.996, 5.014, 5.386], [9.174, 0.092, 10.709], [8.124, 8.623, 12.544], [10.618, 4.59, 12.968], [0.586, 0.16, 12.837], [1.563, 6.036, 7.117], [8.619, 6.782, 10.591], [0.143, 0.397, 11.271], [9.256, 2.443, 7.671], [2.486, 1.594, 9.111], [10.787, 9.896, 15.201], [8.118, 1.306, 7.56], [7.01, 9.37, 10.359], [4.623, 5.447, 12.768], [5.619, 5.34, 8.657], [3.191, 0.783, 11.491], [2.656, 0.285, 10.058], [5.764, 5.596, 17.629], [3.418, 9.474, 7.64], [2.777, 2.461, 13.615], [8.483, 7.932, 8.585], [4.826, 2.687, 11.956], [4.455, 5.193, 6.089], [5.246, 6.572, 5.727], [1.819, 4.564, 6.454], [6.408, 2.763, 12.257], [4.248, 5.209, 7.747], [5.45, 10.142, 17.631], [0.94, 3.355, 10.539], [1.51, 5.242, 13.447], [0.179, 4.551, 11.311], [0.328, 7.123, 9.05], [6.309, 7.029, 11.564], [1.029, 9.35, 13.822], [2.479, 3.355, 11.085], [0.644, 3.569, 8.958], [4.739, 2.2, 7.803], [10.146, 8.079, 6.676], [4.772, 8.794, 7.064], [7.569, 7.998, 11.199], [6.522, 4.073, 8.138], [7.016, 1.912, 6.526], [3.622, 9.763, 9.243], [6.17, 6.789, 8.185], [7.059, 1.442, 11.515], [5.922, 2.996, 7.047], [5.887, 7.631, 6.812], [7.605, 0.408, 10.378], [8.675, 8.676, 7.159], [0.479, 8.033, 13.183], [8.685, 10.321, 7.208], [0.313, 1.96, 10.996], [0.257, 4.085, 6.35], [2.465, 3.141, 6.975], [10.321, 3.147, 13.646], [2.119, 8.528, 7.493], [7.323, 1.287, 8.974], [10.026, 3.853, 7.804], [3.101, 0.407, 6.907], [5.366, 3.873, 5.787], [5.75, 5.509, 11.646], [0.922, 7.451, 7.556], [6.486, 4.255, 18.213], [6.843, 4.273, 11.76], [9.201, 5.213, 8.204], [3.277, 2.311, 12.084], [5.113, 5.284, 10.154], [3.167, 1.871, 7.655], [7.318, 8.254, 6.322], [10.599, 1.906, 23.074], [9.244, 8.91, 24.535], [3.994, 5.406, 24.544], [9.244, 5.406, 24.536], [10.612, 5.405, 23.067], [7.943, 3.653, 24.174], [10.612, 8.907, 23.066], [3.385, 7.326, 19.534], [1.515, 5.51, 18.5], [3.171, 6.566, 15.614], [2.697, 7.156, 24.174], [7.949, 7.156, 24.166], [10.082, 5.264, 20.808], [9.186, 0.17, 22.584], [6.794, 1.908, 24.602], [8.36, 1.655, 17.607], [5.305, 7.253, 19.824], [3.936, 3.648, 22.593], [7.288, 3.388, 17.07], [2.69, 0.158, 24.182], [7.536, 5.972, 15.478], [5.457, 8.183, 15.397], [7.555, 4.468, 19.448], [10.844, 8.642, 20.906], [6.701, 7.231, 16.762], [1.542, 1.906, 24.604], [6.465, 3.654, 22.79], [4.404, 3.557, 20.468], [1.298, 3.563, 18.157], [5.36, 5.406, 23.072], [1.216, 3.654, 22.791], [6.804, 5.411, 24.594], [9.3, 2.048, 15.891], [1.887, 1.784, 17.186], [3.948, 7.158, 22.59], [6.464, 0.16, 22.79], [5.348, 1.908, 23.081], [1.998, 8.289, 17.239], [3.091, 0.978, 18.507], [10.444, 7.059, 15.871], [6.805, 8.905, 24.596], [1.915, 10.177, 19.291], [6.475, 7.158, 22.778], [10.314, 7.796, 18.538], [7.943, 0.159, 24.173], [5.439, 1.981, 21.024], [5.359, 8.908, 23.074], [3.594, 8.559, 15.827], [3.986, 1.909, 24.562], [1.666, 8.169, 19.392], [9.187, 3.647, 22.585], [9.131, 3.589, 20.438], [1.553, 5.41, 24.598], [8.092, 9.476, 20.356], [3.993, 8.909, 24.546], [10.465, 2.14, 20.981], [1.216, 0.16, 22.791], [3.935, 0.17, 22.595], [1.497, 6.255, 16.658], [5.238, 8.54, 17.871], [2.691, 3.653, 24.18], [9.236, 1.908, 24.553], [6.807, 0.333, 17.13], [1.226, 7.157, 22.781], [5.212, 3.354, 18.683], [9.199, 7.158, 22.58], [6.578, 0.191, 20.563], [10.04, 8.901, 16.876], [9.689, 0.111, 17.878], [1.552, 8.904, 24.597], [5.171, 5.402, 20.808], [7.144, 7.281, 18.88], [6.788, 10.42, 14.234], [8.24, 3.859, 14.901], [8.913, 7.242, 20.266], [9.92, 3.107, 18.508], [5.541, 8.906, 20.908], [0.866, 1.777, 15.026], [5.07, 0.354, 19.057], [4.058, 0.008, 16.795], [6.724, 2.667, 13.819], [1.538, 4.209, 16.206], [2.3, 6.96, 11.316], [9.268, 5.354, 13.386], [7.97, 1.57, 19.697], [8.948, 7.35, 14.16], [10.015, 0.163, 20.169], [2.73, 2.762, 19.501], [8.244, 8.52, 16.217], [3.362, 4.652, 14.349]]}, "notes_on_the_results": {"known_limit": "Where our DFT code holds a lanthanide's 4f shell in the core, it uses pslibrary's PAW files with an added f projector. That projector was set by agreement with VASP, so a repeat in VASP isn't wholly independent. "}, "run_times": ["melt and quench of 2 cells with the learned potential PET-MAD, 64 runs (162 atoms): 2,104 to 6,999 s each on 4 vCPUs (AMD EPYC, Intel Xeon).", "r²SCAN relaxation in our DFT code, 127 runs (162 atoms): 196 to 1,359 s each on 16 vCPUs (AMD EPYC, Intel Xeon).", "HSE06 single point in our DFT code, 4 runs (162 atoms): 490 to 1,117 s each on 16 vCPUs (AMD EPYC, Intel Xeon)."]}